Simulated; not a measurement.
{"formula": "TbNiSb", "space_group": "F-43m", "property": "lattice thermal conductivity", "of": {"temperature_K": 600}, "method": {"name": "the phonons' Boltzmann equation with three-phonon, four-phonon and isotope scattering, and wave-like tunnelling between branches, on forces from r²SCAN", "program": "Our DFT code, phono3py 4.13 and FourPhonon 1.3, with our own scripts for the force constants", "known_error": "In our test of r²SCAN near 300 K on 44 crystals that are bonded in three dimensions, it lay typically 13% above single crystals' measured values and 50% above polycrystals', and one in ten was off by a factor of 2."}, "notes": ["The conductivity is a mean over directions, for the perfect lattice as it is at 0 K, whether or not that survives to this temperature.", "The force constants were fitted to the forces in 78 randomly displaced supercells, with Born charges found by perturbation theory in our DFT code with r²SCAN.", "The strongest bonds set the cubic forces' share, which says little of a loosely held atom.", "The carriers' medians are weighted by the heat that each mode carries, and that of the free path needn't be the product of the other two. These medians follow whichever modes still carry the heat, so more scattering can raise them.", "Branches are counted from the lowest at each wavevector.", "The phonons' mesh has 4,913 wavevectors, and a listed mode's share of the heat is that of all its equivalent wavevectors together. The modes nearest Γ also stand for the longer waves that the mesh misses, so their shares, and those of the lowest frequencies, depend on the mesh.", "Tunnelling between branches is in the conductivity, and is left out of the shares of the heat and of the medians.", "The 4f levels of Tb, which scatter phonons and hold heat in a real crystal, are left out.", "Wavevectors q are in the reciprocal axes of the conventional cell.", "Our tests of these vibrations against measurement had no crystal with a partly filled 4f shell in the core.", "The values leave out spin–orbit coupling.", "The remaining notes are on the crystal's structure and ground state.", "Tb is calculated as trivalent, with its 4f electrons held in the core, so their moment and levels are left out. Its PAW file is pslibrary's, regenerated with an added f projector that was set by agreement with VASP.", "The ground state's values with spin–orbit coupling are our DFT code's without it, plus the changes that VASP finds in r²SCAN, since our DFT code can't add it with our PAW files that hold 4f electrons in the core."], "caution": "The crystal's structure or ground state is in some doubt; see the notes after the results.", "values": {"conductivity_W_per_m_K": 4.0, "isotopically_pure_conductivity_W_per_m_K": 4.1, "conductivity_in_100_nm_grains_W_per_m_K": 3.3, "frequency_below_which_heat_is_carried_in_100_nm_grains_cm-1": {"50%": 82, "90%": 143}, "percent_of_heat_by_the_lowest_three_branches_in_100_nm_grains": 82, "lattice_thermal_diffusivity_mm2_per_s": 2.1, "isochoric_heat_capacity_MJ_per_m3_K": 1.94, "heat_carriers": {"median_free_path_nm": 13, "median_speed_km_per_s": 2.4, "median_lifetime_ps": 5.6, "percent_of_heat_capacity_that_carries_half_the_heat": 3.3}, "frequency_below_which_heat_is_carried_cm-1": {"50%": 73, "90%": 141}, "percent_of_heat_by_frequency_cm-1": {"0 to 40": 19, "40 to 60": 20, "60 to 80": 16, "80 to 100": 11, "100 to 120": 15, "120 to 140": 7, "140 to 160": 10, "over 160": 1}, "percent_of_heat_by_branch": {"1": 19, "2": 25, "3": 41, "4": 9, "5": 5, "6": 1, "7 to 9": 1}, "modes_that_carry_the_most_heat": [{"branch": 3, "at": "q = (3/17, 1/17, 1/17)", "equivalent_wavevectors": 24, "frequency_cm-1": 47, "speed_km_per_s": 4.5, "lifetime_ps": 18, "percent_of_heat": 3.9}, {"branch": 3, "at": "q = (1/17, 1/17, 1/17)", "equivalent_wavevectors": 8, "frequency_cm-1": 23, "speed_km_per_s": 4.3, "lifetime_ps": 30, "percent_of_heat": 2.8}, {"branch": 3, "at": "q = (2/17, 2/17, 0)", "equivalent_wavevectors": 12, "frequency_cm-1": 39, "speed_km_per_s": 4.3, "lifetime_ps": 24, "percent_of_heat": 2.6}, {"branch": 2, "at": "q = (5/17, 3/17, 1/17)", "equivalent_wavevectors": 48, "frequency_cm-1": 51, "speed_km_per_s": 2.8, "lifetime_ps": 12, "percent_of_heat": 1.7}, {"branch": 3, "at": "q = (4/17, 2/17, 0)", "equivalent_wavevectors": 24, "frequency_cm-1": 62, "speed_km_per_s": 4.3, "lifetime_ps": 8.3, "percent_of_heat": 1.4}, {"branch": 3, "at": "q = (2/17, 0, 0)", "equivalent_wavevectors": 6, "frequency_cm-1": 30, "speed_km_per_s": 4.8, "lifetime_ps": 18, "percent_of_heat": 1.4}, {"branch": 3, "at": "q = (2/17, 2/17, 2/17)", "equivalent_wavevectors": 8, "frequency_cm-1": 46, "speed_km_per_s": 4.1, "lifetime_ps": 22, "percent_of_heat": 1.3}, {"branch": 3, "at": "q = (3/17, 3/17, 1/17)", "equivalent_wavevectors": 24, "frequency_cm-1": 58, "speed_km_per_s": 4.1, "lifetime_ps": 7.8, "percent_of_heat": 1.2}], "heat_capacity_weighted_anharmonic_linewidth_percent_of_frequency": 2.5, "cubic_forces_at_classical_thermal_displacements_percent_of_harmonic": 20, "four_phonon_percent_of_heat_carrying_phonons_scattering": 14, "tunnelling_percent_of_conductivity": 3}, "structure": {"cell": {"a": 6.333}, "sites": [["Tb", "4a", 0, 0, 0], ["Ni", "4c", 0.25, 0.25, 0.25], ["Sb", "4b", 0.5, 0.5, 0.5]], "relaxed_in": "r²SCAN", "starting_structure": "a measured one from the Crystallography Open Database"}, "ground_state": {"method": "r²SCAN", "program": "our DFT code", "energy_above_hull_meV_per_atom": 0, "magnetic_order_without_4f_moments": "none"}, "notes_on_the_results": {"notes": ["The conductivity would be 21% higher without four-phonon scattering, and 2% lower in the relaxation-time approximation.", "Our own correction for the longest sound waves, which phono3py's mesh samples poorly, gives 5% of the conductivity.", "The grains' walls are taken to scatter every phonon. The conductivity in grains includes 0.12 W/(m K) of tunnelling, which was calculated again with the walls' scattering added to the modes' widths.", "By the fitted force constants, the lowest optical mode at Γ is 161 cm⁻¹, with 64% of its kinetic energy on Sb, 25% on Tb and 11% on Ni; and the lowest mode of the waves that double the cell, at X, is 83 cm⁻¹, moving the atoms mostly along the wavevector, with 61% of its kinetic energy on Tb and 39% on Sb. A mode can be low because its atoms are heavy, so these shares needn't show which atom is held most loosely.", "A separate calculation of its harmonic spectrum, by frozen waves, found no imaginary mode at its own wavevectors.", "The remaining notes are on the crystal's structure and ground state.", "Learned potentials relaxed some other structures of this formula and put them higher, and DFT didn't calculate them, so one may still be lower.", "Without spin–orbit coupling, a narrow gap in r²SCAN of a compound of Sb, Te, Hg or Tl can be too wide as well as too narrow."]}, "run_times": {"this_property": ["Drawing of randomly displaced supercells: 1 s on 4 vCPUs (Intel Xeon).", "Our DFT code, r²SCAN single point, 82 runs: from 15 s (18 atoms, 48 k-points) to 73 s (30 atoms, 80 k-points) on 16 vCPUs (AMD EPYC), summing to 41 min.", "Our DFT code, r²SCAN DFPT permittivity and Born charges with their ground state (3 atoms, 7×7×7 k-mesh, 10×10×10 non-uniform k-mesh for the field's response in a reduced basis): 76 s on 4 vCPUs (AMD EPYC).", "phono3py and FourPhonon, phonon Boltzmann transport with three-phonon scattering and randomly sampled four-phonon processes, after a fit of force constants to given forces (3 atoms, 4,913 three-phonon q-points): 80 s on 16 vCPUs (Intel Xeon).", "Together these used 11 vCPU-hours."]}}